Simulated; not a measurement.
{"material": "amorphous Lu₀.₆Sc₀.₄O₁.₅ on 4H-SiC", "family": "amorphous insulators on GaN and silicon carbide", "design": {"channel": "4H-SiC", "host": "Lu", "guest": "Sc", "share": 0.4, "nitrogen": 0}, "what": "one periodic stack of amorphous Lu₀.₆Sc₀.₄O₁.₅ and 4H-SiC(0001), with two interfaces", "formula": "Lu23Sc15C120H24O69Si120", "method": "Quenched from the melt with the learned potential PET-MAD, and partly relaxed in r²SCAN with the channel's inner planes held. The barriers use this stack's line-up, HSE06 edges for the channel, and dielectric-dependent PBE0 edges for the vibrating glass. The channel is two mirrored halves, whose backs are capped with hydrogen and face each other across a gap.", "check_against_measurements": {"summary": "Barriers for holes were compared with 18 photoemission values from three groups, mostly of simple oxides on GaN. A change of insulator within one group's values was 0.63 eV off, against 1.03 eV for predicting no change, but among the metal oxides alone it was hardly better than predicting no change. Barriers for electrons failed the same check (1.6 eV off, no better than no change), and oxynitrides, the interface's own dipole and the other properties are unchecked.", "properties": {"barrier for holes": {"bar": "missed, with an error in a change of 0.63 eV, where 0.5 was allowed and predicting no change gives 1.03", "least_change_taken_as_resolved": "0.65 eV"}}, "failed": {"barrier for electrons": "an error in a change of 1.63 eV, against a bar of 0.50 and 1.60 for predicting no change"}}, "known_limit": "Against 12 measured cases on GaN and SiC, ten of this method's conduction edges were within about 0.8 eV, as often high as low. MgO's was about 3 eV too low, and that of an oxide of Al and Ti 1.5 eV too high. So a change in the barrier for electrons between insulators was no better than predicting none.", "caveats": ["By our own rule, a cell is partly crystallised if its cations' strongest Bragg peak is over half a perfect crystal's. Glassy ones have 0.15 to 0.4 of it, and some lie between.", "The hybrid's gaps of these glasses can miss those of real films by about 2 eV either way. Silica's is 9.9 eV against a measured 8.9 (Afanas'ev and Stesmans, 2000), and MgO's barriers on GaN are 2.3 eV for holes and 0.1 for electrons, against a measured 1.2 and 2.8 (Supardan and colleagues, 2019)."], "quench_ps": 13.8, "partly_crystallised": false, "strongest_bragg_peak_of_the_cations": 0.471, "barriers_ev": {"electrons": 0.028, "holes": 2.597}, "r2scan_gap_at_one_k_point_ev": 1.85, "largest_force_left_ev_angstrom": 0.109, "structure_from_learned_potential": {"lattice_angstrom": [[9.228, 5.328, 0.0], [-9.228, 5.328, 0.0], [0.0, 0.0, 47.165]], "sites_fractional": [["Si", 0.9978, 0.5002, 0.5819], ["Si", 0.1667, 0.8314, 0.5819], ["Si", 0.9978, 0.0014, 0.5813], ["Si", 0.1669, 0.3285, 0.5798], ["Si", 0.3307, 0.6615, 0.5814], ["Si", 0.3284, 0.1585, 0.5794], ["Si", 0.4978, 0.4952, 0.5799], ["Si", 0.6647, 0.8331, 0.5818], ["Si", 0.4981, 0.0004, 0.5816], ["Si", 0.6657, 0.3368, 0.5811], ["Si", 0.8349, 0.673, 0.5814], ["Si", 0.8274, 0.1695, 0.5813], ["C", 0.1652, 0.6645, 0.5684], ["C", 0.3319, 0.9943, 0.5671], ["C", 0.1637, 0.1629, 0.5666], ["C", 0.3324, 0.4983, 0.5672], ["C", 0.4977, 0.832, 0.5688], ["C", 0.4973, 0.3294, 0.5672], ["C", 0.6654, 0.6669, 0.5681], ["C", 0.8302, 0.0013, 0.5684], ["C", 0.6623, 0.1678, 0.5677], ["C", 0.8332, 0.5031, 0.5682], ["C", 0.002, 0.8361, 0.5681], ["C", 0.9987, 0.3334, 0.5685], ["Si", 0.1663, 0.6663, 0.528], ["Si", 0.333, 0.9986, 0.5275], ["Si", 0.1657, 0.1657, 0.5272], ["Si", 0.3332, 0.5, 0.5274], ["Si", 0.4995, 0.8332, 0.5281], ["Si", 0.4997, 0.3325, 0.5274], ["Si", 0.6667, 0.667, 0.5278], ["Si", 0.8327, 0.0002, 0.528], ["Si", 0.6655, 0.1667, 0.5277], ["Si", 0.8335, 0.5007, 0.5279], ["Si", 0.0007, 0.834, 0.5279], ["Si", 0.9996, 0.3335, 0.528], ["C", 0.1667, 0.5, 0.5144], ["C", 0.3333, 0.8333, 0.5144], ["C", 0.1667, 1.0, 0.5144], ["C", 0.3333, 0.3333, 0.5144], ["C", 0.5, 0.6667, 0.5144], ["C", 0.5, 0.1667, 0.5144], ["C", 0.6667, 0.5, 0.5144], ["C", 0.8333, 0.8333, 0.5144], ["C", 0.6667, 1.0, 0.5144], ["C", 0.8333, 0.3333, 0.5144], ["C", 0.0, 0.6667, 0.5144], ["C", 0.0, 0.1667, 0.5144], ["Si", 0.1667, 0.5, 0.4743], ["Si", 0.3333, 0.8333, 0.4743], ["Si", 0.1667, 1.0, 0.4743], ["Si", 0.3333, 0.3333, 0.4743], ["Si", 0.5, 0.6667, 0.4743], ["Si", 0.5, 0.1667, 0.4743], ["Si", 0.6667, 0.5, 0.4743], ["Si", 0.8333, 0.8333, 0.4743], ["Si", 0.6667, 1.0, 0.4743], ["Si", 0.8333, 0.3333, 0.4743], ["Si", 0.0, 0.6667, 0.4743], ["Si", 0.0, 0.1667, 0.4743], ["C", 0.1667, 0.6667, 0.4609], ["C", 0.3333, 0.0, 0.4609], ["C", 0.1667, 0.1667, 0.4609], ["C", 0.3333, 0.5, 0.4609], ["C", 0.5, 0.8333, 0.4609], ["C", 0.5, 0.3333, 0.4609], ["C", 0.6667, 0.6667, 0.4609], ["C", 0.8333, 0.0, 0.4609], ["C", 0.6667, 0.1667, 0.4609], ["C", 0.8333, 0.5, 0.4609], ["C", 0.0, 0.8333, 0.4609], ["C", 0.0, 0.3333, 0.4609], ["Si", 0.1667, 0.6667, 0.4209], ["Si", 0.3333, 0.0, 0.4209], ["Si", 0.1667, 0.1667, 0.4209], ["Si", 0.3333, 0.5, 0.4209], ["Si", 0.5, 0.8333, 0.4209], ["Si", 0.5, 0.3333, 0.4209], ["Si", 0.6667, 0.6667, 0.4209], ["Si", 0.8333, 0.0, 0.4209], ["Si", 0.6667, 0.1667, 0.4209], ["Si", 0.8333, 0.5, 0.4209], ["Si", 0.0, 0.8333, 0.4209], ["Si", 0.0, 0.3333, 0.4209], ["C", 1.0, 0.5, 0.4076], ["C", 0.1667, 0.8333, 0.4076], ["C", 0.0, 0.0, 0.4076], ["C", 0.1667, 0.3333, 0.4076], ["C", 0.3333, 0.6667, 0.4076], ["C", 0.3333, 0.1667, 0.4076], ["C", 0.5, 0.5, 0.4076], ["C", 0.6667, 0.8333, 0.4076], ["C", 0.5, 1.0, 0.4076], ["C", 0.6667, 0.3333, 0.4076], ["C", 0.8333, 0.6667, 0.4076], ["C", 0.8333, 0.1667, 0.4076], ["Si", 1.0, 0.5, 0.3675], ["Si", 0.1667, 0.8333, 0.3675], ["Si", 0.0, 0.0, 0.3675], ["Si", 0.1667, 0.3333, 0.3675], ["Si", 0.3333, 0.6667, 0.3675], ["Si", 0.3333, 0.1667, 0.3675], ["Si", 0.5, 0.5, 0.3675], ["Si", 0.6667, 0.8333, 0.3675], ["Si", 0.5, 1.0, 0.3675], ["Si", 0.6667, 0.3333, 0.3675], ["Si", 0.8333, 0.6667, 0.3675], ["Si", 0.8333, 0.1667, 0.3675], ["C", 0.1667, 0.6667, 0.3541], ["C", 0.3333, 0.0, 0.3541], ["C", 0.1667, 0.1667, 0.3541], ["C", 0.3333, 0.5, 0.3541], ["C", 0.5, 0.8333, 0.3541], ["C", 0.5, 0.3333, 0.3541], ["C", 0.6667, 0.6667, 0.3541], ["C", 0.8333, 0.0, 0.3541], ["C", 0.6667, 0.1667, 0.3541], ["C", 0.8333, 0.5, 0.3541], ["C", 0.0, 0.8333, 0.3541], ["C", 0.0, 0.3333, 0.3541], ["H", 0.1667, 0.6667, 0.3314], ["H", 0.3333, 0.0, 0.3314], ["H", 0.1667, 0.1667, 0.3314], ["H", 0.3333, 0.5, 0.3314], ["H", 0.5, 0.8333, 0.3314], ["H", 0.5, 0.3333, 0.3314], ["H", 0.6667, 0.6667, 0.3314], ["H", 0.8333, 0.0, 0.3314], ["H", 0.6667, 0.1667, 0.3314], ["H", 0.8333, 0.5, 0.3314], ["H", 0.0, 0.8333, 0.3314], ["H", 0.0, 0.3333, 0.3314], ["Si", 0.9961, 0.5023, 0.0013], ["Si", 0.1641, 0.8384, 0.9983], ["Si", 0.0005, 0.0055, 0.0009], ["Si", 0.1629, 0.335, 0.9991], ["Si", 0.3304, 0.6691, 0.9989], ["Si", 0.3321, 0.1707, 0.0001], ["Si", 0.4941, 0.5003, 0.9995], ["Si", 0.6702, 0.8353, 0.9992], ["Si", 0.4985, 0.0064, 0.9976], ["Si", 0.6671, 0.3361, 0.9995], ["Si", 0.8315, 0.6681, 0.9994], ["Si", 0.831, 0.1646, 0.0003], ["C", 0.1652, 0.6714, 0.0125], ["C", 0.3315, 0.0019, 0.0125], ["C", 0.1669, 0.1711, 0.0138], ["C", 0.3295, 0.5025, 0.0132], ["C", 0.5008, 0.8375, 0.0113], ["C", 0.5, 0.3358, 0.013], ["C", 0.6644, 0.6672, 0.0128], ["C", 0.8321, 0.0004, 0.0139], ["C", 0.665, 0.1681, 0.0128], ["C", 0.8303, 0.5022, 0.0139], ["C", 0.9985, 0.8356, 0.013], ["C", 0.9964, 0.334, 0.0134], ["Si", 0.1667, 0.6679, 0.053], ["Si", 0.333, 0.9999, 0.0528], ["Si", 0.1671, 0.1678, 0.0534], ["Si", 0.3325, 0.5005, 0.0531], ["Si", 0.5003, 0.8343, 0.0524], ["Si", 0.5002, 0.3339, 0.0531], ["Si", 0.6662, 0.6667, 0.053], ["Si", 0.8329, 0.9998, 0.0536], ["Si", 0.666, 0.1667, 0.053], ["Si", 0.8324, 0.5002, 0.0535], ["Si", 1.0, 0.8335, 0.0531], ["Si", 0.9994, 0.3332, 0.0533], ["C", 0.1667, 0.5, 0.0666], ["C", 0.3333, 0.8333, 0.0666], ["C", 0.1667, 1.0, 0.0666], ["C", 0.3333, 0.3333, 0.0666], ["C", 0.5, 0.6667, 0.0666], ["C", 0.5, 0.1667, 0.0666], ["C", 0.6667, 0.5, 0.0666], ["C", 0.8333, 0.8333, 0.0666], ["C", 0.6667, 1.0, 0.0666], ["C", 0.8333, 0.3333, 0.0666], ["C", 0.0, 0.6667, 0.0666], ["C", 0.0, 0.1667, 0.0666], ["Si", 0.1667, 0.5, 0.1068], ["Si", 0.3333, 0.8333, 0.1068], ["Si", 0.1667, 1.0, 0.1068], ["Si", 0.3333, 0.3333, 0.1068], ["Si", 0.5, 0.6667, 0.1068], ["Si", 0.5, 0.1667, 0.1068], ["Si", 0.6667, 0.5, 0.1068], ["Si", 0.8333, 0.8333, 0.1068], ["Si", 0.6667, 1.0, 0.1068], ["Si", 0.8333, 0.3333, 0.1068], ["Si", 0.0, 0.6667, 0.1068], ["Si", 0.0, 0.1667, 0.1068], ["C", 0.1667, 0.6667, 0.1201], ["C", 0.3333, 0.0, 0.1201], ["C", 0.1667, 0.1667, 0.1201], ["C", 0.3333, 0.5, 0.1201], ["C", 0.5, 0.8333, 0.1201], ["C", 0.5, 0.3333, 0.1201], ["C", 0.6667, 0.6667, 0.1201], ["C", 0.8333, 0.0, 0.1201], ["C", 0.6667, 0.1667, 0.1201], ["C", 0.8333, 0.5, 0.1201], ["C", 0.0, 0.8333, 0.1201], ["C", 0.0, 0.3333, 0.1201], ["Si", 0.1667, 0.6667, 0.1602], ["Si", 0.3333, 0.0, 0.1602], ["Si", 0.1667, 0.1667, 0.1602], ["Si", 0.3333, 0.5, 0.1602], ["Si", 0.5, 0.8333, 0.1602], ["Si", 0.5, 0.3333, 0.1602], ["Si", 0.6667, 0.6667, 0.1602], ["Si", 0.8333, 0.0, 0.1602], ["Si", 0.6667, 0.1667, 0.1602], ["Si", 0.8333, 0.5, 0.1602], ["Si", 0.0, 0.8333, 0.1602], ["Si", 0.0, 0.3333, 0.1602], ["C", 1.0, 0.5, 0.1734], ["C", 0.1667, 0.8333, 0.1734], ["C", 0.0, 0.0, 0.1734], ["C", 0.1667, 0.3333, 0.1734], ["C", 0.3333, 0.6667, 0.1734], ["C", 0.3333, 0.1667, 0.1734], ["C", 0.5, 0.5, 0.1734], ["C", 0.6667, 0.8333, 0.1734], ["C", 0.5, 1.0, 0.1734], ["C", 0.6667, 0.3333, 0.1734], ["C", 0.8333, 0.6667, 0.1734], ["C", 0.8333, 0.1667, 0.1734], ["Si", 1.0, 0.5, 0.2135], ["Si", 0.1667, 0.8333, 0.2135], ["Si", 0.0, 0.0, 0.2135], ["Si", 0.1667, 0.3333, 0.2135], ["Si", 0.3333, 0.6667, 0.2135], ["Si", 0.3333, 0.1667, 0.2135], ["Si", 0.5, 0.5, 0.2135], ["Si", 0.6667, 0.8333, 0.2135], ["Si", 0.5, 1.0, 0.2135], ["Si", 0.6667, 0.3333, 0.2135], ["Si", 0.8333, 0.6667, 0.2135], ["Si", 0.8333, 0.1667, 0.2135], ["C", 0.1667, 0.6667, 0.2269], ["C", 0.3333, 0.0, 0.2269], ["C", 0.1667, 0.1667, 0.2269], ["C", 0.3333, 0.5, 0.2269], ["C", 0.5, 0.8333, 0.2269], ["C", 0.5, 0.3333, 0.2269], ["C", 0.6667, 0.6667, 0.2269], ["C", 0.8333, 0.0, 0.2269], ["C", 0.6667, 0.1667, 0.2269], ["C", 0.8333, 0.5, 0.2269], ["C", 0.0, 0.8333, 0.2269], ["C", 0.0, 0.3333, 0.2269], ["H", 0.1667, 0.6667, 0.2496], ["H", 0.3333, 0.0, 0.2496], ["H", 0.1667, 0.1667, 0.2496], ["H", 0.3333, 0.5, 0.2496], ["H", 0.5, 0.8333, 0.2496], ["H", 0.5, 0.3333, 0.2496], ["H", 0.6667, 0.6667, 0.2496], ["H", 0.8333, 0.0, 0.2496], ["H", 0.6667, 0.1667, 0.2496], ["H", 0.8333, 0.5, 0.2496], ["H", 0.0, 0.8333, 0.2496], ["H", 0.0, 0.3333, 0.2496], ["O", 0.6842, 0.9542, 0.9098], ["Sc", 0.6235, 0.1873, 0.6443], ["Lu", 0.0505, 0.3826, 0.8816], ["Lu", 0.1248, 0.4346, 0.6432], ["O", 0.9775, 0.3869, 0.7879], ["Lu", 0.0005, 0.6608, 0.9364], ["O", 0.4827, 0.497, 0.9653], ["O", 0.7674, 0.3595, 0.672], ["O", 0.6241, 0.7442, 0.7206], ["O", 0.6338, 0.0866, 0.8399], ["O", 0.0604, 0.1862, 0.7747], ["O", 0.6759, 0.0672, 0.673], ["O", 0.0813, 0.6498, 0.7434], ["O", 0.8086, 0.175, 0.6157], ["Sc", 0.5924, 0.2309, 0.7625], ["O", 0.6921, 0.1142, 0.7796], ["O", 0.6636, 0.8333, 0.617], ["O", 0.1858, 0.1171, 0.6684], ["Sc", 0.5835, 0.8957, 0.7055], ["Lu", 0.2479, 0.2844, 0.7474], ["O", 0.4371, 0.4241, 0.7143], ["O", 0.8316, 0.6646, 0.9647], ["O", 0.4885, 0.6558, 0.919], ["O", 0.7211, 0.3969, 0.791], ["Lu", 0.8572, 0.3224, 0.9396], ["O", 0.737, 0.5558, 0.7332], ["Lu", 0.0717, 0.9094, 0.6474], ["Lu", 0.8457, 0.542, 0.6442], ["O", 0.8111, 0.3246, 0.7377], ["O", 0.4488, 0.1226, 0.7934], ["O", 0.2415, 0.3864, 0.8935], ["O", 0.3319, 0.1691, 0.9654], ["Lu", 0.544, 0.6441, 0.6449], ["O", 0.83, 0.1528, 0.9655], ["O", 0.9834, 0.5047, 0.9669], ["O", 0.2607, 0.9044, 0.6767], ["Lu", 0.8559, 0.2559, 0.6966], ["Lu", 0.5193, 0.8439, 0.9398], ["O", 0.8295, 0.075, 0.7218], ["O", 0.9899, 0.9523, 0.9151], ["O", 0.3151, 0.1362, 0.6131], ["Sc", 0.2835, 0.6899, 0.7595], ["O", 0.1635, 0.589, 0.6774], ["Lu", 0.1149, 0.2953, 0.813], ["Lu", 0.804, 0.2938, 0.8226], ["O", 0.1728, 0.828, 0.6171], ["O", 0.6756, 0.5786, 0.6702], ["Lu", 0.3409, 0.2918, 0.6418], ["Sc", 0.1447, 0.7241, 0.7021], ["Lu", 0.6132, 0.3855, 0.6997], ["Sc", 0.3261, 0.0935, 0.697], ["Sc", 0.7022, 0.4145, 0.8861], ["O", 0.4931, 0.4818, 0.6143], ["Sc", 0.1597, 0.019, 0.9391], ["Lu", 0.8254, 0.0253, 0.6425], ["Lu", 0.283, 0.4947, 0.9348], ["O", 0.6851, 0.8393, 0.9638], ["Sc", 0.4961, 0.2116, 0.9366], ["O", 0.5029, 0.1827, 0.7236], ["Lu", 0.3492, 0.8245, 0.644], ["O", 0.3848, 0.7977, 0.7919], ["O", 0.3621, 0.7795, 0.7209], ["O", 0.3371, 0.5382, 0.7516], ["O", 0.1561, 0.3369, 0.965], ["O", 0.4871, 0.7733, 0.6713], ["O", 0.6668, 0.2326, 0.9098], ["O", 0.1763, 0.0904, 0.7234], ["O", 0.9887, 0.0018, 0.6162], ["O", 0.8191, 0.5875, 0.9095], ["O", 0.457, 0.374, 0.7712], ["Lu", 0.356, 0.2846, 0.8811], ["O", 0.0061, 0.0189, 0.9667], ["O", 0.8455, 0.3769, 0.8646], ["O", 0.6743, 0.3495, 0.6161], ["O", 0.9963, 0.5017, 0.6173], ["O", 0.0714, 0.5189, 0.916], ["O", 0.3331, 0.4719, 0.6617], ["O", 0.3206, 0.1099, 0.9095], ["O", 0.1168, 0.3253, 0.716], ["O", 0.9572, 0.235, 0.8424], ["O", 0.3275, 0.652, 0.6167], ["Sc", 0.0426, 0.1216, 0.697], ["O", 0.9739, 0.7103, 0.6779], ["Lu", 0.7307, 0.1183, 0.8813], ["Sc", 0.8847, 0.1912, 0.7593], ["O", 0.5553, 0.3589, 0.855], ["O", 0.8449, 0.6909, 0.6159], ["O", 0.9838, 0.2289, 0.665], ["O", 0.8954, 0.9255, 0.6752], ["Lu", 0.8051, 0.7335, 0.7012], ["Lu", 0.6467, 0.6043, 0.9342], ["Lu", 0.4725, 0.3126, 0.8139], ["O", 0.5293, 0.3913, 0.9127], ["O", 0.4969, 0.0032, 0.6173], ["O", 0.6724, 0.3319, 0.9646], ["O", 0.1539, 0.8449, 0.9627], ["Lu", 0.3169, 0.5445, 0.7029], ["O", 0.3283, 0.675, 0.9642], ["Sc", 0.5454, 0.5547, 0.7468], ["O", 0.4777, 0.2285, 0.6666], ["Sc", 0.8715, 0.0195, 0.9337], ["Sc", 0.8947, 0.4944, 0.7628], ["Sc", 0.5189, 0.9905, 0.8056], ["O", 0.2813, 0.2802, 0.8329], ["O", 0.4967, 0.0155, 0.9626], ["O", 0.1781, 0.3207, 0.614], ["O", 0.9215, 0.2113, 0.9084]]}, "structure_after_r2scan": {"lattice_angstrom": [[9.228, 5.328, 0.0], [-9.228, 5.328, 0.0], [0.0, 0.0, 47.165]], "sites_fractional": [["Si", 0.0002, 0.4995, 0.5821], ["Si", 0.1691, 0.8311, 0.5814], ["Si", 0.9998, 0.0007, 0.5813], ["Si", 0.1693, 0.3274, 0.5802], ["Si", 0.3311, 0.6596, 0.5814], ["Si", 0.3299, 0.1579, 0.5795], ["Si", 0.4989, 0.4939, 0.5802], ["Si", 0.6656, 0.8316, 0.5822], ["Si", 0.5013, 0.002, 0.5808], ["Si", 0.6674, 0.3364, 0.5811], ["Si", 0.8366, 0.6725, 0.5816], ["Si", 0.8301, 0.169, 0.5817], ["C", 0.1665, 0.6637, 0.5683], ["C", 0.3339, 0.9948, 0.5669], ["C", 0.1654, 0.1624, 0.5667], ["C", 0.3337, 0.4972, 0.5674], ["C", 0.4987, 0.8313, 0.5691], ["C", 0.4988, 0.3289, 0.5673], ["C", 0.6664, 0.6658, 0.5685], ["C", 0.8315, 0.0003, 0.5688], ["C", 0.666, 0.1686, 0.5677], ["C", 0.8352, 0.5028, 0.5685], ["C", 0.0034, 0.8354, 0.5682], ["C", 0.001, 0.3327, 0.5689], ["Si", 0.1665, 0.666, 0.5279], ["Si", 0.3333, 0.9987, 0.5273], ["Si", 0.166, 0.1656, 0.5272], ["Si", 0.3333, 0.4997, 0.5275], ["Si", 0.4995, 0.8328, 0.5281], ["Si", 0.4999, 0.3324, 0.5275], ["Si", 0.6667, 0.6667, 0.528], ["Si", 0.8329, 0.0001, 0.5281], ["Si", 0.6663, 0.167, 0.5276], ["Si", 0.8338, 0.5007, 0.528], ["Si", 0.001, 0.8339, 0.5279], ["Si", 0.0001, 0.3332, 0.5281], ["C", 0.1667, 0.5, 0.5144], ["C", 0.3333, 0.8333, 0.5144], ["C", 0.1667, 1.0, 0.5144], ["C", 0.3333, 0.3333, 0.5144], ["C", 0.5, 0.6667, 0.5144], ["C", 0.5, 0.1667, 0.5144], ["C", 0.6667, 0.5, 0.5144], ["C", 0.8333, 0.8333, 0.5144], ["C", 0.6667, 1.0, 0.5144], ["C", 0.8333, 0.3333, 0.5144], ["C", 0.0, 0.6667, 0.5144], ["C", 0.0, 0.1667, 0.5144], ["Si", 0.1667, 0.5, 0.4743], ["Si", 0.3333, 0.8333, 0.4743], ["Si", 0.1667, 1.0, 0.4743], ["Si", 0.3333, 0.3333, 0.4743], ["Si", 0.5, 0.6667, 0.4743], ["Si", 0.5, 0.1667, 0.4743], ["Si", 0.6667, 0.5, 0.4743], ["Si", 0.8333, 0.8333, 0.4743], ["Si", 0.6667, 1.0, 0.4743], ["Si", 0.8333, 0.3333, 0.4743], ["Si", 0.0, 0.6667, 0.4743], ["Si", 0.0, 0.1667, 0.4743], ["C", 0.1667, 0.6667, 0.4609], ["C", 0.3333, 0.0, 0.4609], ["C", 0.1667, 0.1667, 0.4609], ["C", 0.3333, 0.5, 0.4609], ["C", 0.5, 0.8333, 0.4609], ["C", 0.5, 0.3333, 0.4609], ["C", 0.6667, 0.6667, 0.4609], ["C", 0.8333, 0.0, 0.4609], ["C", 0.6667, 0.1667, 0.4609], ["C", 0.8333, 0.5, 0.4609], ["C", 0.0, 0.8333, 0.4609], ["C", 0.0, 0.3333, 0.4609], ["Si", 0.1667, 0.6667, 0.4209], ["Si", 0.3333, 0.0, 0.4209], ["Si", 0.1667, 0.1667, 0.4209], ["Si", 0.3333, 0.5, 0.4209], ["Si", 0.5, 0.8333, 0.4209], ["Si", 0.5, 0.3333, 0.4209], ["Si", 0.6667, 0.6667, 0.4209], ["Si", 0.8333, 0.0, 0.4209], ["Si", 0.6667, 0.1667, 0.4209], ["Si", 0.8333, 0.5, 0.4209], ["Si", 0.0, 0.8333, 0.4209], ["Si", 0.0, 0.3333, 0.4209], ["C", 1.0, 0.5, 0.4076], ["C", 0.1667, 0.8333, 0.4076], ["C", 0.0, 0.0, 0.4076], ["C", 0.1667, 0.3333, 0.4076], ["C", 0.3333, 0.6667, 0.4076], ["C", 0.3333, 0.1667, 0.4076], ["C", 0.5, 0.5, 0.4076], ["C", 0.6667, 0.8333, 0.4076], ["C", 0.5, 1.0, 0.4076], ["C", 0.6667, 0.3333, 0.4076], ["C", 0.8333, 0.6667, 0.4076], ["C", 0.8333, 0.1667, 0.4076], ["Si", 1.0, 0.5, 0.3675], ["Si", 0.1667, 0.8333, 0.3675], ["Si", 0.0, 0.0, 0.3675], ["Si", 0.1667, 0.3333, 0.3675], ["Si", 0.3333, 0.6667, 0.3675], ["Si", 0.3333, 0.1667, 0.3675], ["Si", 0.5, 0.5, 0.3675], ["Si", 0.6667, 0.8333, 0.3675], ["Si", 0.5, 1.0, 0.3675], ["Si", 0.6667, 0.3333, 0.3675], ["Si", 0.8333, 0.6667, 0.3675], ["Si", 0.8333, 0.1667, 0.3675], ["C", 0.1667, 0.6667, 0.3541], ["C", 0.3333, 0.0, 0.3541], ["C", 0.1667, 0.1667, 0.3541], ["C", 0.3333, 0.5, 0.3541], ["C", 0.5, 0.8333, 0.3541], ["C", 0.5, 0.3333, 0.3541], ["C", 0.6667, 0.6667, 0.3541], ["C", 0.8333, 0.0, 0.3541], ["C", 0.6667, 0.1667, 0.3541], ["C", 0.8333, 0.5, 0.3541], ["C", 0.0, 0.8333, 0.3541], ["C", 0.0, 0.3333, 0.3541], ["H", 0.1667, 0.6667, 0.3314], ["H", 0.3333, 0.0, 0.3314], ["H", 0.1667, 0.1667, 0.3314], ["H", 0.3333, 0.5, 0.3314], ["H", 0.5, 0.8333, 0.3314], ["H", 0.5, 0.3333, 0.3314], ["H", 0.6667, 0.6667, 0.3314], ["H", 0.8333, 0.0, 0.3314], ["H", 0.6667, 0.1667, 0.3314], ["H", 0.8333, 0.5, 0.3314], ["H", 0.0, 0.8333, 0.3314], ["H", 0.0, 0.3333, 0.3314], ["Si", 0.9976, 0.5021, 0.0011], ["Si", 0.1656, 0.837, 0.9986], ["Si", 0.0024, 0.0051, 0.0012], ["Si", 0.1623, 0.3327, 0.9996], ["Si", 0.3309, 0.6658, 0.999], ["Si", 0.3332, 0.1696, 0.0005], ["Si", 0.4969, 0.4987, 0.0001], ["Si", 0.672, 0.834, 0.9997], ["Si", 0.4992, 0.0052, 0.998], ["Si", 0.6694, 0.3351, 0.9997], ["Si", 0.8328, 0.6667, 0.9999], ["Si", 0.8322, 0.1627, 0.0005], ["C", 0.1669, 0.6701, 0.0124], ["C", 0.3324, 0.0009, 0.0126], ["C", 0.1683, 0.1701, 0.014], ["C", 0.3311, 0.5003, 0.0131], ["C", 0.5014, 0.8358, 0.011], ["C", 0.5016, 0.3345, 0.013], ["C", 0.6656, 0.6659, 0.0129], ["C", 0.8336, 0.9992, 0.014], ["C", 0.6664, 0.1667, 0.0128], ["C", 0.8321, 0.5015, 0.014], ["C", 0.9997, 0.8347, 0.0129], ["C", 0.9969, 0.3334, 0.0133], ["Si", 0.1669, 0.6677, 0.0529], ["Si", 0.333, 0.9997, 0.0529], ["Si", 0.1673, 0.1676, 0.0535], ["Si", 0.3327, 0.4999, 0.0531], ["Si", 0.5004, 0.834, 0.0524], ["Si", 0.5004, 0.3335, 0.0532], ["Si", 0.6665, 0.6664, 0.0531], ["Si", 0.8331, 0.9996, 0.0537], ["Si", 0.6664, 0.1665, 0.053], ["Si", 0.8326, 0.5, 0.0535], ["Si", 0.0001, 0.8333, 0.0531], ["Si", 0.9992, 0.3332, 0.0533], ["C", 0.1667, 0.5, 0.0666], ["C", 0.3333, 0.8333, 0.0666], ["C", 0.1667, 1.0, 0.0666], ["C", 0.3333, 0.3333, 0.0666], ["C", 0.5, 0.6667, 0.0666], ["C", 0.5, 0.1667, 0.0666], ["C", 0.6667, 0.5, 0.0666], ["C", 0.8333, 0.8333, 0.0666], ["C", 0.6667, 1.0, 0.0666], ["C", 0.8333, 0.3333, 0.0666], ["C", 0.0, 0.6667, 0.0666], ["C", 0.0, 0.1667, 0.0666], ["Si", 0.1667, 0.5, 0.1068], ["Si", 0.3333, 0.8333, 0.1068], ["Si", 0.1667, 1.0, 0.1068], ["Si", 0.3333, 0.3333, 0.1068], ["Si", 0.5, 0.6667, 0.1068], ["Si", 0.5, 0.1667, 0.1068], ["Si", 0.6667, 0.5, 0.1068], ["Si", 0.8333, 0.8333, 0.1068], ["Si", 0.6667, 1.0, 0.1068], ["Si", 0.8333, 0.3333, 0.1068], ["Si", 0.0, 0.6667, 0.1068], ["Si", 0.0, 0.1667, 0.1068], ["C", 0.1667, 0.6667, 0.1201], ["C", 0.3333, 0.0, 0.1201], ["C", 0.1667, 0.1667, 0.1201], ["C", 0.3333, 0.5, 0.1201], ["C", 0.5, 0.8333, 0.1201], ["C", 0.5, 0.3333, 0.1201], ["C", 0.6667, 0.6667, 0.1201], ["C", 0.8333, 0.0, 0.1201], ["C", 0.6667, 0.1667, 0.1201], ["C", 0.8333, 0.5, 0.1201], ["C", 0.0, 0.8333, 0.1201], ["C", 0.0, 0.3333, 0.1201], ["Si", 0.1667, 0.6667, 0.1602], ["Si", 0.3333, 0.0, 0.1602], ["Si", 0.1667, 0.1667, 0.1602], ["Si", 0.3333, 0.5, 0.1602], ["Si", 0.5, 0.8333, 0.1602], ["Si", 0.5, 0.3333, 0.1602], ["Si", 0.6667, 0.6667, 0.1602], ["Si", 0.8333, 0.0, 0.1602], ["Si", 0.6667, 0.1667, 0.1602], ["Si", 0.8333, 0.5, 0.1602], ["Si", 0.0, 0.8333, 0.1602], ["Si", 0.0, 0.3333, 0.1602], ["C", 1.0, 0.5, 0.1734], ["C", 0.1667, 0.8333, 0.1734], ["C", 0.0, 0.0, 0.1734], ["C", 0.1667, 0.3333, 0.1734], ["C", 0.3333, 0.6667, 0.1734], ["C", 0.3333, 0.1667, 0.1734], ["C", 0.5, 0.5, 0.1734], ["C", 0.6667, 0.8333, 0.1734], ["C", 0.5, 1.0, 0.1734], ["C", 0.6667, 0.3333, 0.1734], ["C", 0.8333, 0.6667, 0.1734], ["C", 0.8333, 0.1667, 0.1734], ["Si", 1.0, 0.5, 0.2135], ["Si", 0.1667, 0.8333, 0.2135], ["Si", 0.0, 0.0, 0.2135], ["Si", 0.1667, 0.3333, 0.2135], ["Si", 0.3333, 0.6667, 0.2135], ["Si", 0.3333, 0.1667, 0.2135], ["Si", 0.5, 0.5, 0.2135], ["Si", 0.6667, 0.8333, 0.2135], ["Si", 0.5, 1.0, 0.2135], ["Si", 0.6667, 0.3333, 0.2135], ["Si", 0.8333, 0.6667, 0.2135], ["Si", 0.8333, 0.1667, 0.2135], ["C", 0.1667, 0.6667, 0.2269], ["C", 0.3333, 0.0, 0.2269], ["C", 0.1667, 0.1667, 0.2269], ["C", 0.3333, 0.5, 0.2269], ["C", 0.5, 0.8333, 0.2269], ["C", 0.5, 0.3333, 0.2269], ["C", 0.6667, 0.6667, 0.2269], ["C", 0.8333, 0.0, 0.2269], ["C", 0.6667, 0.1667, 0.2269], ["C", 0.8333, 0.5, 0.2269], ["C", 0.0, 0.8333, 0.2269], ["C", 0.0, 0.3333, 0.2269], ["H", 0.1667, 0.6667, 0.2496], ["H", 0.3333, 0.0, 0.2496], ["H", 0.1667, 0.1667, 0.2496], ["H", 0.3333, 0.5, 0.2496], ["H", 0.5, 0.8333, 0.2496], ["H", 0.5, 0.3333, 0.2496], ["H", 0.6667, 0.6667, 0.2496], ["H", 0.8333, 0.0, 0.2496], ["H", 0.6667, 0.1667, 0.2496], ["H", 0.8333, 0.5, 0.2496], ["H", 0.0, 0.8333, 0.2496], ["H", 0.0, 0.3333, 0.2496], ["O", 0.6834, 0.9501, 0.9113], ["Sc", 0.6347, 0.1868, 0.644], ["Lu", 0.0612, 0.384, 0.8821], ["Lu", 0.1295, 0.4326, 0.6436], ["O", 0.032, 0.4289, 0.7793], ["Lu", 0.9965, 0.665, 0.9362], ["O", 0.49, 0.4949, 0.9653], ["O", 0.7736, 0.3556, 0.6717], ["O", 0.6247, 0.7338, 0.7196], ["O", 0.6906, 0.0759, 0.837], ["O", 0.0995, 0.2047, 0.7774], ["O", 0.6826, 0.0631, 0.6734], ["O", 0.0931, 0.6709, 0.7432], ["O", 0.8138, 0.1737, 0.6164], ["Sc", 0.6249, 0.2295, 0.7626], ["O", 0.7413, 0.1288, 0.7784], ["O", 0.6637, 0.8307, 0.6175], ["O", 0.1935, 0.1065, 0.669], ["Sc", 0.5705, 0.8735, 0.7044], ["Lu", 0.2733, 0.2578, 0.7484], ["O", 0.4421, 0.4123, 0.716], ["O", 0.8322, 0.6622, 0.9651], ["O", 0.4973, 0.6574, 0.9187], ["O", 0.7519, 0.3984, 0.7916], ["Lu", 0.8652, 0.3214, 0.9402], ["O", 0.7462, 0.5549, 0.7333], ["Lu", 0.0732, 0.9036, 0.6466], ["Lu", 0.8468, 0.5373, 0.6436], ["O", 0.8249, 0.3316, 0.7357], ["O", 0.4928, 0.1199, 0.7955], ["O", 0.2471, 0.3792, 0.8962], ["O", 0.3338, 0.1691, 0.9657], ["Lu", 0.547, 0.6391, 0.6455], ["O", 0.8322, 0.1479, 0.9656], ["O", 0.9873, 0.5074, 0.9666], ["O", 0.2744, 0.89, 0.677], ["Lu", 0.8657, 0.2532, 0.6957], ["Lu", 0.5184, 0.8395, 0.9411], ["O", 0.8601, 0.0815, 0.7217], ["O", 0.9804, 0.9213, 0.918], ["O", 0.3173, 0.1343, 0.6132], ["Sc", 0.2802, 0.6718, 0.7614], ["O", 0.126, 0.5314, 0.6844], ["Lu", 0.203, 0.3761, 0.8059], ["Lu", 0.8471, 0.2952, 0.821], ["O", 0.1783, 0.8276, 0.6167], ["O", 0.6769, 0.5703, 0.6706], ["Lu", 0.344, 0.2858, 0.6425], ["Sc", 0.1462, 0.7075, 0.7019], ["Lu", 0.6215, 0.3765, 0.7007], ["Sc", 0.3344, 0.0795, 0.6963], ["Sc", 0.7163, 0.4126, 0.8871], ["O", 0.4941, 0.4788, 0.6148], ["Sc", 0.1612, 0.0165, 0.94], ["Lu", 0.8309, 0.0214, 0.6427], ["Lu", 0.312, 0.4809, 0.938], ["O", 0.6877, 0.8363, 0.9641], ["Sc", 0.5003, 0.2104, 0.9377], ["O", 0.5097, 0.1745, 0.7249], ["Lu", 0.3618, 0.8324, 0.641], ["O", 0.4152, 0.7947, 0.7893], ["O", 0.3568, 0.7436, 0.721], ["O", 0.3428, 0.5191, 0.7576], ["O", 0.1531, 0.3323, 0.9655], ["O", 0.4862, 0.7717, 0.6694], ["O", 0.6704, 0.2317, 0.9112], ["O", 0.1817, 0.0675, 0.7235], ["O", 0.9921, 0.0001, 0.6163], ["O", 0.8191, 0.595, 0.9079], ["O", 0.4859, 0.3672, 0.7712], ["Lu", 0.3693, 0.2885, 0.8814], ["O", 0.0112, 0.0222, 0.967], ["O", 0.8397, 0.346, 0.8639], ["O", 0.6769, 0.3478, 0.6162], ["O", 0.0007, 0.5004, 0.6177], ["O", 0.038, 0.5095, 0.9131], ["O", 0.3362, 0.4676, 0.6631], ["O", 0.323, 0.1113, 0.9095], ["O", 0.1285, 0.3066, 0.7211], ["O", 0.0549, 0.3454, 0.8358], ["O", 0.3254, 0.6468, 0.617], ["Sc", 0.0473, 0.1105, 0.6982], ["O", 0.981, 0.7056, 0.6767], ["Lu", 0.7267, 0.1126, 0.8829], ["Sc", 0.9417, 0.2193, 0.7566], ["O", 0.5701, 0.3513, 0.8566], ["O", 0.8483, 0.691, 0.6163], ["O", 0.9978, 0.2228, 0.6658], ["O", 0.8995, 0.9187, 0.6749], ["Lu", 0.8101, 0.7265, 0.7006], ["Lu", 0.6579, 0.6113, 0.9337], ["Lu", 0.508, 0.3105, 0.8145], ["O", 0.5352, 0.3922, 0.9133], ["O", 0.5058, 0.0102, 0.6165], ["O", 0.6771, 0.3313, 0.9647], ["O", 0.157, 0.8449, 0.9629], ["Lu", 0.3056, 0.5147, 0.7057], ["O", 0.3307, 0.6638, 0.964], ["Sc", 0.5539, 0.5489, 0.7476], ["O", 0.4847, 0.2234, 0.6672], ["Sc", 0.8706, 0.0102, 0.9347], ["Sc", 0.9116, 0.506, 0.7605], ["Sc", 0.5688, 0.9877, 0.8033], ["O", 0.3236, 0.3098, 0.8301], ["O", 0.4968, 0.0139, 0.9628], ["O", 0.1814, 0.3174, 0.6146], ["O", 0.9241, 0.2003, 0.9069]]}, "definitions": "The barrier for holes is the channel's valence edge less the insulator's, and that for electrons is the insulator's conduction edge less the channel's. By our own rule, the glass's valence edge passes over one filled level for every 20 anions, which in oxides usually puts it 0.2 to 0.7 eV under the highest, and with nitrogen can put it further. Its conduction edge passes over up to as many empty levels that are spread over fewer than ten atoms.", "run_times": ["r²SCAN and HSE06 on the channel's crystal (8 atoms): 8 s on 16 vCPUs (Intel Xeon).", "melt, quench and vibrations of the glass with PET-MAD, 6 runs (100 atoms): 1,513 to 2,542 s each on 4 vCPUs (AMD EPYC).", "r²SCAN relaxation of the glass in the DFT code, 6 runs (100 atoms): 186 to 622 s each on 16 vCPUs (AMD EPYC, Intel Xeon).", "levels of the glass in the DFT code, once with HSE06 and twice with dielectric-dependent PBE0, 6 runs (100 atoms): 403 to 623 s each on 16 vCPUs (AMD EPYC).", "melt and quench of the insulator on the channel with PET-MAD, 10 runs (275 atoms): 1,389 to 2,913 s each on 16 vCPUs (AMD EPYC).", "r²SCAN relaxation of the stack in the DFT code, 10 runs (371 atoms): 199 to 428 s each on 16 vCPUs (AMD EPYC, Intel Xeon)."]}